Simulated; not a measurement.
{"material": "amorphous Zn₃₉In₃₁Zr₃₀ oxide", "nominal_atomic_percent": {"In": 12.63, "O": 59.27, "Zn": 15.89, "Zr": 12.22}, "how_its_cells_were_made": "The learned potential PET-MAD-S 1.6 cooled 6 melts of about 98 atoms (starting temperature 3500 to 4200 K) at 77 to 250 K/ps, with its pressure corrected to DFT's, to 45% of their starting temperature, and then to 300 K in a few ps. VASP, in r²SCAN+rVV10 without spin, then relaxed each glass's atoms and volume at 0 K. Springs kept the hot anions from pairing. So fast a quench leaves more disorder than a real glass has, and the composition may really crystallise or unmix.", "cell": "Number 4 of 6. One cell's values scatter about the glass's.", "atoms_in_the_cell": {"In": 12, "O": 58, "Zn": 16, "Zr": 12}, "structure": {"method": "A learned potential's quench, last relaxed in r²SCAN+rVV10 by our DFT code.", "cubic_cell_side_angstrom": 10.871, "positions_angstrom": {"In": [[3.5, 8.13, 6.57], [4.58, 0.51, 6.29], [8.02, 6.5, 2.33], [2.81, 3.44, 6.84], [2.91, 4.73, 1.47], [3.79, 1.53, 1.05], [6.24, 3.79, 1.06], [4.92, 2.74, 9.16], [6.28, 8.68, 4.42], [9.71, 1.01, 3.9], [10.23, 9.26, 10.85], [8.34, 5.39, 6.35]], "O": [[8.11, 3.51, 1.86], [7.24, 8.35, 8.83], [9.63, 2.42, 10.29], [8.52, 10.48, 0.03], [8.2, 0.32, 2.64], [7.38, 5.62, 8.45], [1.23, 10.2, 10.6], [0.44, 0.52, 8.4], [1.94, 9.26, 7.55], [3.93, 4.44, 8.35], [9.51, 5.14, 10.05], [4.91, 7.35, 5.35], [0.75, 8.2, 1.21], [3.62, 1.2, 9.87], [10.48, 2.57, 2.73], [5.47, 2.15, 7.24], [5.7, 1.79, 1.84], [7.73, 8.23, 5.94], [9.8, 5.5, 1.94], [5.88, 10.03, 2.83], [6.86, 5.89, 0.47], [4.51, 7.09, 8.34], [10.41, 1.28, 5.95], [10.66, 7.13, 3.98], [5.91, 7.13, 2.93], [2.66, 1.18, 7.08], [6.42, 10.62, 5.4], [1.62, 0.88, 4.25], [3.45, 6.74, 0.55], [0.94, 3.68, 8.06], [9.87, 4.52, 5.06], [1.83, 6.82, 6.25], [1.51, 6.61, 9.1], [4.97, 9.82, 7.67], [8.58, 7.95, 0.76], [10.56, 10.03, 4.3], [4.51, 1.36, 4.32], [8.23, 8.51, 3.27], [3.92, 4.39, 5.26], [2.75, 2.77, 2.36], [3.2, 10.44, 1.76], [9.96, 7.93, 9.25], [1.09, 4.26, 0.43], [6.85, 2.76, 10.0], [6.35, 4.87, 6.14], [1.36, 3.64, 5.34], [7.55, 5.47, 4.09], [10.42, 9.35, 6.69], [3.39, 9.21, 9.85], [10.05, 6.68, 6.53], [4.94, 4.57, 2.68], [5.83, 8.82, 0.38], [4.3, 3.64, 0.16], [7.84, 2.13, 4.68], [1.79, 5.55, 3.12], [3.13, 9.85, 5.32], [8.74, 3.41, 7.32], [7.88, 0.51, 7.95]], "Zn": [[7.36, 2.15, 6.68], [8.09, 1.17, 9.9], [9.64, 0.15, 7.46], [10.52, 3.18, 6.43], [5.31, 7.01, 1.12], [0.42, 6.63, 2.16], [3.21, 10.81, 3.62], [3.27, 6.0, 9.46], [7.19, 9.66, 7.18], [8.56, 3.79, 3.76], [0.55, 5.02, 9.55], [5.54, 5.51, 7.72], [8.26, 3.87, 9.14], [0.14, 2.28, 9.04], [1.31, 2.68, 3.64], [4.04, 3.14, 3.81]], "Zr": [[8.26, 6.82, 9.84], [7.47, 9.57, 1.56], [10.01, 3.71, 1.05], [5.34, 8.69, 9.27], [0.81, 5.65, 4.93], [1.15, 10.74, 5.88], [5.45, 5.59, 4.46], [0.45, 7.69, 7.74], [6.46, 0.99, 3.56], [9.54, 8.42, 4.96], [2.57, 8.85, 0.73], [2.31, 10.77, 8.95]]}}, "density": {"method": "The volume that VASP's r²SCAN+rVV10 gave after the learned potential's quench.", "known_error": "It was 4% from the measured density (root mean square) in 45 oxide glasses and dense films.", "g_per_cm3": 5.75}, "thermal_conductivity": {"method": "Calculated by the harmonic theory of Allen and Feldman, in r²SCAN+rVV10 without spin, by our plane-wave PAW DFT code. That relaxed the cell's atoms again at its volume, to 0.003 eV/Å, and found its force constants by perturbation theory, at 500 eV and Γ. They were interpolated to 4×4×4 wavevectors, with the long-ranged forces of the Born charges. A mode's diffusivity sums its couplings to the others by the heat flux, and we gave that sum's delta function a Gaussian's standard deviation of 1 meV, which is four spacings of the lower half of the modes. The modes have Bose–Einstein statistics, and the structure is frozen at every temperature. Anharmonicity, the long free paths of sound waves, any electrons' heat and a film's interfaces are left out.", "known_error": "It usually reads low, and it failed its check on films. For about 55 bulk oxide glasses at room temperature, it gave a median 0.8 of the measured value, and 0.65 to 1.1 for eight in ten. About a quarter of those were measured as diffusivities, which we multiplied by our own heat capacities. For 19 oxide and nitride films the median was 0.8 too, but that range was 0.5 to 1.6, and it predicted the changes between one laboratory's films no better than assuming none. In–Zn and In–Ga–Zn oxides read 0.45 to 0.75, and no oxide of Hf or Zr could be checked. Other temperatures are nearly unchecked, and the cold values can be much lower still, as Si₃N₄'s was at 100 K.", "at_300_k_w_per_m_k": 0.85, "along_x_y_and_z_at_300_k_w_per_m_k": [0.851, 0.794, 0.904], "by_temperature_w_per_m_k": {"100 K": 0.468, "150 K": 0.623, "200 K": 0.728, "250 K": 0.8, "300 K": 0.85, "400 K": 0.91, "500 K": 0.942, "600 K": 0.961}}, "dielectric_response": {"method": "Perturbation theory in r²SCAN+rVV10 by our DFT code, on a shifted 2×2×2 mesh, with the ions' part from the harmonic modes at Γ. One soft mode can dominate that part in a cell.", "known_error": "These weren't themselves checked against measurements. In 356 oxide cells both constants were a median 2% above those of a method in VASP, whose static constant erred by about 25% against measured oxides. That one was 1.6 to 1.8 times too high for five of nine films with much La or Zr, and only 0.4 to 0.6 of the four highest measured constants, those of Nb₂O₅, SrTa₂O₆, LaLuO₃ and a bismuth borate.", "electronic_dielectric_constant": 4.27, "static_dielectric_constant": 15.1, "mean_born_charges_e": {"In": 3.34, "O": -2.29, "Zn": 2.12, "Zr": 4.92}}, "notes_on_the_results": {"remarks": ["1 of the 6 melts showed Bragg peaks at first, and ended amorphous only when cooled again, faster."]}, "run_times": ["r²SCAN+rVV10 relaxation, perturbation theory with a field and Allen–Feldman sums in our DFT code (98 atoms): 550 s on 16 vCPUs (AMD EPYC)."]}